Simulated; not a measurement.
{"formula": "AgCu2AsS4", "space_group": "I-42m", "property": "Seebeck coefficient against doping and temperature", "of": {"carriers": "electrons"}, "method": {"name": "Boltzmann equation at a constant relaxation time, on r²SCAN's bands with spin–orbit coupling", "program": "The DFT code and BoltzTraP2 26.3.1", "known_error": "In our tests on 18 doped crystals with gaps under 1 eV in r²SCAN, it missed 76 measured coefficients by 24 μV/K in the median, and nine in ten by under 100."}, "notes": ["BoltzTraP2 interpolated the bands from 198 k-points that symmetry leaves distinct, and misses further points near the edges by about 1 meV.", "The undoped values hang on the gap, and the coefficient above all on the assumption that electrons and holes have the same relaxation time. At 300 K they hold only for a perfect crystal, since a real one's defects can outnumber so few carriers.", "Each mass is that of one parabolic band with as many electrons and the same conductivity or Seebeck coefficient. Those are of the electrons alone, and count the undoped crystal's own among them.", "The values without an axis are for grains of all orientations side by side.", "While one sign of carrier conducts, the coefficient depends on how the relaxation time changes with energy, and not on its length. The second set of values has scattering in proportion to the density of states, which in doped crystals missed measurements by more, nearly always falling short, and sometimes had the wrong sign.", "Doping only moves the Fermi level in the static crystal's bands, which is crude at 10²¹ per cm³. Phonon drag and polarons are left out, and whether the crystal can be so doped or so heated isn't calculated.", "The remaining notes are on the crystal's structure and ground state.", "r²SCAN puts Cu's and Ag's filled d levels too high, so such a compound's gap is typically 0.6 to 1.1 eV too narrow, and can close."], "caution": "Some of these results are doubtful; see the notes after them.", "values": {"net_doping_per_cm3": [1e+18, 1e+19, 1e+20, 1e+21], "seebeck_coefficient_microvolt_per_K": {"300 K": [-280, -161, -104, -41], "600 K": [-306, -321, -186, -82], "900 K": [-36, -174, -246, -114]}, "seebeck_coefficient_with_scattering_by_density_of_states_microvolt_per_K": {"300 K": [-179, -22, 45, 4], "600 K": [-294, -146, 6, 16], "900 K": [-202, -188, -64, 20]}, "seebeck_coefficient_by_axis_microvolt_per_K": {"a": {"300 K": [-289, -175, -115, -47], "600 K": [-322, -341, -202, -88], "900 K": [-58, -196, -260, -118]}, "c": {"300 K": [-267, -139, -81, -10], "600 K": [-276, -279, -146, -55], "900 K": [16, -119, -203, -96]}}, "conductivity_over_relaxation_time_1e18_per_ohm_m_s": {"300 K": [0.15, 1.1, 5.5, 24], "600 K": [0.1, 0.58, 4.2, 22], "900 K": [0.63, 0.74, 3.2, 20]}, "conductivity_over_relaxation_time_by_axis_1e18_per_ohm_m_s": {"a": {"300 K": [0.13, 0.97, 5.7, 30], "600 K": [0.1, 0.58, 4.5, 28], "900 K": [0.67, 0.79, 3.6, 24]}, "c": {"300 K": [0.19, 1.3, 5.1, 12], "600 K": [0.11, 0.58, 3.6, 12], "900 K": [0.55, 0.63, 2.4, 11]}}, "undoped_seebeck_coefficient_microvolt_per_K": {"300 K": -391, "600 K": -105, "900 K": -17}, "undoped_seebeck_coefficient_with_scattering_by_density_of_states_microvolt_per_K": {"300 K": -656, "600 K": -321, "900 K": -203}, "undoped_seebeck_coefficient_by_axis_microvolt_per_K": {"a": {"300 K": -389, "600 K": -113, "900 K": -38}, "c": {"300 K": -394, "600 K": -88, "900 K": 35}}, "undoped_conductivity_over_relaxation_time_1e18_per_ohm_m_s": {"300 K": 0.00045, "600 K": 0.076, "900 K": 0.62}, "undoped_conductivity_over_relaxation_time_by_axis_1e18_per_ohm_m_s": {"a": {"300 K": 0.00039, "600 K": 0.075, "900 K": 0.66}, "c": {"300 K": 0.00058, "600 K": 0.078, "900 K": 0.55}}, "undoped_carriers_of_each_sign_per_cm3": {"300 K": 2200000000000000.0, "600 K": 7.9e+17, "900 K": 1e+19}, "fermi_level_above_the_conduction_band_bottom_eV": {"300 K": [-0.01, 0.07, 0.16, 0.33], "600 K": [-0.12, -0.02, 0.12, 0.31], "900 K": [-0.14, -0.1, 0.05, 0.28]}, "conductivity_mass_in_electron_masses": {"300 K": [0.19, 0.26, 0.52, 1.2], "600 K": [0.45, 0.49, 0.67, 1.3], "900 K": [0.79, 0.8, 0.9, 1.4]}, "seebeck_mass_in_electron_masses": {"300 K": [0.19, 0.31, 0.81, 1.4], "600 K": [0.56, 0.62, 0.92, 1.4], "900 K": [0.95, 0.96, 1.1, 1.4]}, "highest_power_factor_over_relaxation_time_1e10_W_per_m_K2_s": {"300 K": 6.0, "600 K": 17, "900 K": 28}, "doping_at_that_power_factor_per_cm3": {"300 K": 1e+20, "600 K": 3e+20, "900 K": 5e+20}, "seebeck_coefficient_at_that_power_factor_microvolt_per_K": {"300 K": -94, "600 K": -128, "900 K": -147}, "with_a_coefficient_of_at_least_100_microvolt_per_K": {"highest_power_factor_over_relaxation_time_1e10_W_per_m_K2_s": {"300 K": 6.0}, "doping_at_that_power_factor_per_cm3": {"300 K": 1e+20}, "seebeck_coefficient_at_that_power_factor_microvolt_per_K": {"300 K": -100}}, "gap_of_these_bands_eV": 0.4}, "structure": {"cell": {"a": 5.53, "c": 10.172}, "sites": [["Ag", "2a", 0, 0, 0], ["Cu", "4d", 0, 0.5, 0.25], ["As", "2b", 0, 0, 0.5], ["S", "8i", 0.2265, 0.2265, 0.3661]], "relaxed_in": "r²SCAN", "starting_structure": "a calculated one from the Alexandria database"}, "ground_state": {"method": "r²SCAN", "program": "dft", "energy_above_hull_meV_per_atom": 21, "magnetic_order": "none"}, "notes_on_the_results": {"notes": ["The undoped crystal's own electrons and holes change the coefficient by 10 μV/K or more up to 10¹⁸ per cm³ at 600 K and up to 10¹⁹ at 900 K, and the second set's often at heavier doping and lower temperature too. Those values hang on the gap, and on giving electrons and holes the same relaxation time. r²SCAN usually makes a gap too narrow. HSE06 gives these bands a gap of 1.21 eV.", "The bands have a gap of 0.40 eV, against a gap of 0.41 eV without spin–orbit coupling.", "Within 0.3 eV of their bottom, the conduction bands have minima at Γ (one valley) and at the zone-boundary point k = (0.5, 0.5, 0) (2 valleys, 0.12 eV higher). Here k is in the reciprocal axes of the conventional cell. Valleys with a barrier of under 15 meV between them count as one.", "The highest power factor is sought among the dopings of 10¹⁷ to 10²¹ per cm³ that give the coefficient the carriers' own sign, and leave the Fermi level within 0.5 eV of the gap. At 300 K its coefficient is under 100 μV/K in size, so the carriers' own conduction of heat would leave a poor thermoelectric."]}, "run_times": {"this_property": ["r²SCAN+SOC single point with band energies, 4 runs (8 atoms, 147 k-points): from 11 s (bands at 19 k-points) to 29 s (bands at 101 k-points) on 16 vCPUs (AMD EPYC), summing to 84 s.", "BoltzTraP2, band interpolation and Boltzmann transport (8 atoms, 12 bands, 198 irreducible k-points): 11 s on 4 vCPUs (Intel Xeon).", "BoltzTraP2, band interpolation and search for valleys (8 atoms, 12 bands, 198 irreducible k-points): 11 s on 4 vCPUs (Intel Xeon).", "Together these used 24 vCPU-minutes."]}}